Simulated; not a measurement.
{"material": "GaN with Zr on 18.8% of the cation sites and compensating vacancies on 6.25% of the cation sites, stress-free", "series": ["Wurtzites with 9 Zr on cation sites and 3 cation vacancies, in a cell of 48 formula units, stress-free: the host changes", "GaN with 9 X on cation sites and 3 cation vacancies, in a cell of 48 formula units, stress-free: the element X changes", "GaN with 3n Zr on cation sites and n cation vacancies, in a cell of 48 formula units, stress-free: the number n changes"], "method": "Plane-wave PAW DFT in our DFT code, with static nuclei, in a neutral periodic cell of 48 formula units, Ga36Zr9N48. Structures were searched with the learned potential PET-MAD, which also proposed the steps, and relaxed on r²SCAN+rVV10's forces at the k-point (¼, ¼, ¼). Values in r²SCAN, PBEsol and LDA are each relaxed again in that functional, on its own lattice, and HSE06's are single points on the r²SCAN+rVV10 structures. Energies, gaps and charges are taken on four k-points that include Γ, after a search for lower electronic states, which also tries spin in the main method, and in the others if the gap is narrow. A gap is between the last filled and the first empty level there, a defect's included. The smooth cutoff is centred at 570 eV, or 510 eV in HSE06. The cell's size and c/a are free, and it keeps its hexagonal shape. The cations are in one fixed quasi-random arrangement. Coordinations are Hoppe's effective ones, with their weighted bond lengths. The dopants' and vacancies' sites aren't searched again in the reversed state, so it can differ in energy. Uniform reversal is a climbing elastic band on which the columns of atoms along c are held in step. The atoms are otherwise free. A barrier is its top over the starting state. That top wasn't tested for a second unstable direction, so a lower way may lie beside it. The polarisation is half the charge that a reversal moves along c, by Berry phases. Those phases, and the images' and the reversed state's energies, are at (¼, ¼, ¼). The steepest slope is the field along c at which the band's own path would run downhill throughout. Nothing is relaxed in a field, so it only estimates the intrinsic coercive field. Real films switch by nuclei and moving walls, at lower fields. The free path holds no atoms, and its barrier depends on the cell's size. It was searched with PET-MAD, on which its way between the saddles rests. The other methods have only the saddle that is highest in the main one.", "known_errors": ["The checks against measurements give mean differences, for r²SCAN+rVV10 unless another method is named. Our marks were set beforehand. A value's is in brackets, and changes between compositions or stresses have to be within 50% of their size, with 80% going the right way.", "The polarisation, against the remanent one of AlScN, AlBN, AlYN, AlGdN, GaScN and ZnMgO films: 7% off on 15 values (mark 10%); the changes are 37% off; 6 of 6 go the right way. This met our marks.", "The steepest slope of a uniform reversal's energy against its polarisation, in stress-free cells, against alloy films' coercive fields: 4.0 times as large on 9 values (mark 50%). This missed our marks. In clamped AlScN it's 6 times. Films switch by nuclei and moving walls.", "That slope's relative changes, against those of coercive fields: the changes are 39% off; 12 of 14 go the right way. This met our marks.", "Barriers have no measured values. Other dopants weren't checked, nor the effects of vacancies.", "VASP's r²SCAN+rVV10 differs by 1% on 6 barriers (of 228 meV per formula unit on average).", "In undoped crystals, on 24 barriers (of 409 meV per formula unit on average), the differences from the RPA are 3% for r²SCAN+rVV10, 4% for r²SCAN, 8% for PBEsol, 4% for LDA and 2% for HSE06.", "The free path is searched twice, the second time harder, and the lower sound one is kept. ", "Our DFT code warns that the Berry phases' mesh is coarse, but 2×2×4 k-points changed 7 polarisations by 0.2% at most.", "Another quasi-random arrangement of the dopants changed 12 uniform barriers by 4% on average, and 19 meV per formula unit at most."], "doubts": ["Some of these results are doubtful; see the notes after them."], "starting_state": {"r²SCAN+rVV10": {"a_A": 3.271, "c_A": 5.176, "c_over_a": 1.582, "mean_u": 0.3946, "least_and_most_buckling_of_a_column_A": [-0.15, 0.72], "volume_per_cation_site_A3": 23.99, "by_element": {"Ga": {"coordination": 4.0, "bond_A": 1.949, "bader_charge_e": 1.66}, "Zr": {"coordination": 4.0, "bond_A": 2.081, "bader_charge_e": 2.32}, "N": {"coordination": 3.7, "bond_A": 1.968, "bader_charge_e": -1.68}}}, "gap_eV": {"r²SCAN+rVV10": 1.89, "HSE06": 2.73}}, "uniform_reversal": {"by the layered hexagonal structure": {"motion": "Each buckled layer flattens, and buckles the other way.", "barrier_meV_per_formula_unit": {"r²SCAN+rVV10": 296.2, "PBEsol": 278.4, "LDA": 286.4, "HSE06": 299.1}, "polarisation_uC_per_cm2": {"r²SCAN+rVV10": 122.6, "PBEsol": 122.5, "LDA": 124.9}, "steepest_slope_as_a_field_there_and_back_MV_per_cm": {"r²SCAN+rVV10": [39.0, 27.2], "PBEsol": [39.0, 25.4], "LDA": [39.8, 26.8]}, "reversed_state's_energy_meV_per_formula_unit": {"r²SCAN+rVV10": 4.5, "PBEsol": 5.2, "LDA": 5.2}, "r²SCAN+rVV10": {"anions'_mean_travel_against_the_cations_A": 1.212, "effective_charge_of_an_anion_over_that_travel_e": -3.03, "images": {"charge_switched_uC_per_cm2": [0.0, 3.2, 8.4, 16.6, 31.8, 55.9, 84.2, 113.2, 156.9, 193.2, 217.7, 231.4, 239.1, 242.4, 245.2], "energy_meV_per_formula_unit": [0.0, 13.0, 54.3, 84.9, 142.1, 219.5, 277.6, 296.5, 259.5, 181.9, 109.6, 56.4, 25.5, 22.6, 4.5], "largest_force_left_eV_per_A": 0.08}}, "top": {"r²SCAN+rVV10": {"a_A": 3.378, "c_A": 4.738, "c_over_a": 1.403, "mean_u": 0.5045, "least_and_most_buckling_of_a_column_A": [-0.82, 0.05], "volume_per_cation_site_A3": 23.41, "by_element": {"Ga": {"coordination": 3.6, "bond_A": 1.951, "bader_charge_e": 1.68}, "Zr": {"coordination": 4.1, "bond_A": 2.083, "bader_charge_e": 2.34}, "N": {"coordination": 3.4, "bond_A": 1.975, "bader_charge_e": -1.7}}}, "gap_eV": {"r²SCAN+rVV10": 1.78, "HSE06": 2.59}}}}, "lowest_free_path_found": {"search": "PET-MAD relaxed 10 paths, towards 1 reversed state. The one that was kept, by its r²SCAN+rVV10 top, began as the route by the layered hexagonal structure, taken by single columns. It has 19 high summits in PET-MAD, of which r²SCAN+rVV10 refined 3.", "barrier_meV_per_formula_unit": {"r²SCAN+rVV10": 78.9, "PBEsol": 73.8, "LDA": 79.5, "HSE06": 69.6}, "PET-MAD": {"deepest_well_on_the_way_under_both_polar_states_meV_per_formula_unit": 4}, "r²SCAN+rVV10": {"barrier_eV_per_cell": 3.79, "barrier_over_the_lowest_uniform_one": 0.27, "columns_at_the_top": {"under a fifth of the way": 8, "on their way": 1, "over four fifths of the way": 15}}, "top": {"r²SCAN+rVV10": {"a_A": 3.279, "c_A": 5.274, "c_over_a": 1.608, "mean_u": 0.5493, "least_and_most_buckling_of_a_column_A": [-1.82, 0.74], "volume_per_cation_site_A3": 24.56, "by_element": {"Ga": {"coordination": 3.9, "bond_A": 1.944, "bader_charge_e": 1.66}, "Zr": {"coordination": 4.1, "bond_A": 2.088, "bader_charge_e": 2.34}, "N": {"coordination": 3.6, "bond_A": 1.965, "bader_charge_e": -1.68}}}, "gap_eV": {"r²SCAN+rVV10": 1.97, "HSE06": 2.8}}}, "changes": {"from": "GaN, stress-free", "the barrier to uniform reversal by the layered hexagonal structure, in meV per formula unit": {"r²SCAN+rVV10": -194.0, "PBEsol": -189.7, "LDA": -200.6, "HSE06": -190.6, "methods_agree_on_the_sign": "yes among these, but the wurtzite phase isn't kept in r²SCAN"}, "the barrier on the lowest free path found, in meV per formula unit": {"r²SCAN+rVV10": -47.3, "PBEsol": -44.7, "LDA": -47.1, "HSE06": -46.8, "methods_agree_on_the_sign": "yes among these, but the wurtzite phase isn't kept in r²SCAN"}, "the polarisation that reverses by the layered hexagonal structure, in μC/cm²": {"r²SCAN+rVV10": -11.6, "PBEsol": -11.2, "LDA": -11.7, "methods_agree_on_the_sign": "yes among these, but the wurtzite phase isn't kept in r²SCAN"}}, "r²SCAN+rVV10_structure_at_the_top_by_the_layered_hexagonal_structure": {"cell_A": [[10.134, 0.0, 0.0], [0.0, 11.702, 0.0], [0.0, 0.0, 9.476]], "fractional_positions": {"Ga": "0.9973 0.0023 0.9635; 0.1614 0.2555 0.9738; 0.9932 0.1595 0.2297; 0.1517 0.4047 0.2135; 0.9969 0.0051 0.4878; 0.1649 0.2639 0.4818; 0.0003 0.1706 0.7248; 0.1682 0.4184 0.7459; 0.0048 0.5065 0.9680; 0.1650 0.7535 0.0086; 0.9952 0.6728 0.2278; 0.1530 0.9234 0.2274; 0.0100 0.5053 0.4876; 0.1663 0.7539 0.4359; 0.9954 0.6744 0.7225; 0.1622 0.9195 0.7220; 0.5064 0.2659 0.0250; 0.3228 0.1799 0.2266; 0.5036 0.2633 0.4349; 0.3331 0.1698 0.7294; 0.4975 0.7510 0.9475; 0.4978 0.7557 0.4961; 0.5047 0.9265 0.7205; 0.8323 0.2516 0.9634; 0.6715 0.1568 0.2399; 0.6689 0.9996 0.4625; 0.8338 0.2508 0.4912; 0.6617 0.1672 0.7176; 0.8397 0.4228 0.7276; 0.6769 0.5006 0.9877; 0.8379 0.7512 0.9841; 0.8400 0.9169 0.2365; 0.6764 0.5017 0.4689; 0.8336 0.7520 0.4675; 0.6761 0.6705 0.7261; 0.8318 0.9186 0.7174", "Zr": "0.3314 0.0040 0.9974; 0.3360 0.0052 0.4527; 0.5019 0.4143 0.7293; 0.3702 0.5213 0.0732; 0.3604 0.5150 0.3972; 0.3184 0.6691 0.7319; 0.6695 0.0014 0.9973; 0.8478 0.4118 0.2277; 0.6397 0.6625 0.2241", "N": "0.9943 0.0025 0.2223; 0.1474 0.2435 0.2201; 0.0013 0.1712 0.4895; 0.1709 0.4265 0.4730; 0.9975 0.0034 0.7211; 0.1677 0.2533 0.7276; 0.9966 0.1676 0.9569; 0.1629 0.4206 0.9782; 0.0128 0.5111 0.2219; 0.1499 0.7627 0.2202; 0.9988 0.6694 0.4693; 0.1578 0.9197 0.4720; 0.0032 0.5056 0.7255; 0.1503 0.7596 0.7157; 0.0002 0.6693 0.9730; 0.1580 0.9179 0.9691; 0.3137 0.0101 0.2237; 0.5048 0.2290 0.2282; 0.3325 0.1828 0.4659; 0.5158 0.4213 0.4899; 0.3293 0.0041 0.7213; 0.4975 0.2427 0.7213; 0.3352 0.1827 0.9821; 0.5166 0.4225 0.9667; 0.3325 0.4151 0.2309; 0.4473 0.6291 0.2168; 0.3332 0.6875 0.4575; 0.5101 0.9180 0.4923; 0.3278 0.4967 0.7376; 0.5107 0.7537 0.7204; 0.3257 0.6856 0.9409; 0.4991 0.9110 0.9555; 0.6778 0.9951 0.2208; 0.8329 0.2373 0.2254; 0.6674 0.1680 0.4742; 0.8424 0.4185 0.4701; 0.6716 0.0051 0.7275; 0.8291 0.2568 0.7216; 0.6653 0.1775 0.9744; 0.8411 0.4183 0.9781; 0.6842 0.4999 0.2251; 0.8325 0.7562 0.2251; 0.6628 0.6710 0.4634; 0.8342 0.9188 0.4782; 0.6823 0.5097 0.7228; 0.8324 0.7545 0.7184; 0.6660 0.6711 0.9797; 0.8411 0.9127 0.9664"}}, "notes_on_the_results": {"doubts": ["In r²SCAN, the wurtzite phase had 1 of its 24 columns turn over. It ended with a mean buckling of 0.55 Å, 0 columns flat, and its atoms 0.12 Å rms sideways from their sites.", "On the route by the layered hexagonal structure, in r²SCAN+rVV10, PBEsol and LDA, an atom ends on another site than its own, as when it fills a vacancy. That hop is part of the route's energies and of the charge that it moves."]}, "run_times": ["one route's r²SCAN+rVV10 relaxations and elastic bands in our DFT code, with starts and steps from PET-MAD (93 atoms): 1,103 s on 8 vCPUs (AMD EPYC).", "a search for paths with PET-MAD, and its r²SCAN+rVV10 saddles in our DFT code, 2 runs (93 atoms): 3,034 to 6,519 s each on 16 vCPUs (AMD EPYC).", "r²SCAN+rVV10 single points in our DFT code, with a search for lower electronic states and Bader charges (93 atoms): 470 s on 16 vCPUs (AMD EPYC).", "the phases, bands and saddle relaxed again in r²SCAN, in our DFT code, with steps from PET-MAD (93 atoms): 220 s on 8 vCPUs (AMD EPYC).", "r²SCAN single points in our DFT code, with a search for lower electronic states (93 atoms): 115 s on 16 vCPUs (AMD EPYC).", "the phases, bands and saddle relaxed again in PBEsol, in our DFT code, with steps from PET-MAD (93 atoms): 803 s on 8 vCPUs (AMD EPYC).", "PBEsol single points in our DFT code, with a search for lower electronic states (93 atoms): 75 s on 16 vCPUs (AMD EPYC).", "the phases, bands and saddle relaxed again in LDA, in our DFT code, with steps from PET-MAD (93 atoms): 765 s on 8 vCPUs (AMD EPYC).", "LDA single points in our DFT code, with a search for lower electronic states (93 atoms): 70 s on 16 vCPUs (AMD EPYC).", "HSE06 single points in our DFT code, with a search for lower electronic states (93 atoms): 44 s on one H200.", "r²SCAN+rVV10 single points in our DFT code, with a search for lower electronic states and Berry phases (93 atoms): 379 s on 16 vCPUs (AMD EPYC).", "PBEsol single points in our DFT code, with a search for lower electronic states and Berry phases (93 atoms): 120 s on 16 vCPUs (AMD EPYC).", "LDA single points in our DFT code, with a search for lower electronic states and Berry phases (93 atoms): 106 s on 16 vCPUs (AMD EPYC)."]}